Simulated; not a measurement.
{"molecule": "IrF2Cl2", "what": "The cross section and rate for the ionisation of dichlorodifluoroiridium by electrons, with its polarisability, in the gas", "formula": "Cl2F2Ir", "about": "Each species is calculated as one molecule in vacuum, in its lowest form found. Molecules are chosen to fill series, and some have never been made.", "series": ["The ions of MF2Cl2, in the gas", "The ions of IrCl2X2, in the gas", "The ions of IrFₙCl2, in the gas", "The ions of IrF₄₋ₙClₙ, in the gas", "The ions of IrF2Clₙ, in the gas"], "method": {"structure": "The lowest form found of the neutral, a quartet, from starts that the learned potential OrbMol-v2 proposed. It was relaxed in ωB97X-D3(BJ), in PySCF.", "cross_section": "The binary-encounter-Bethe (BEB) model of Kim and Rudd (Phys. Rev. A 50, 3954), a formula with no fitted constant, on the binding and kinetic energies of Hartree–Fock orbitals from PySCF 2.15.1. Those are in def2-TZVP. The level with the largest share (69%) of the orbital that ωB97X-D3(BJ)'s ion lacks is moved to ωB97M-V's vertical ionisation energy, as is any that lies above that, and the others keep Hartree–Fock's energies, which are often too deep. The rates depend strongly on those levels, so they're rougher than the peak. It's the total over all the ions that a collision gives, but leaves out excitation followed by autoionisation. Orbitals of like energies are listed together. Atoms beyond Ne have that basis uncontracted, and SBKJC core potentials, after Huo and Kim (Chem. Phys. Lett. 319, 576). Ionisation from those cores is left out.", "on_G₀W₀'s_levels": "The same sum, on ωB97X-D3(BJ)'s orbitals in that basis, with their binding energies from PySCF's G₀W₀ (density-fitted, by analytic continuation), and with no level moved. Each estimates a band of the photoelectron spectrum, without spin–orbit coupling, though beyond about 20 eV a real band often breaks up into satellites. Levels that DFT puts deeper than 40 eV only keep DFT's energies, and are marked so. A level's make-up is Löwdin's, in the free atoms' orbitals. Each spin has levels of its own, which only roughly stand for the ion's multiplets.", "dipole_and_polarisability": "ωB97M-V without its VV10 term, in PySCF, with all electrons in x2c-TZVPPall and diffuse functions. The polarisability is the electronic part alone, from the dipole in small static fields."}, "checks_against_measurements": ["On 1 measured peak cross section of a transition metal's compound, BEB on Hartree–Fock's levels is off by 0.30 Å² (2.0%), but that is too few to judge. BEB on G₀W₀'s levels is off by 9.7%.", "The rates, and the cross sections away from the peak, aren't checked.", "On 23 measured first photoelectron bands of transition metals' compounds (mostly closed shells), G₀W₀ is off by a mean of 0.25 eV (2.6%) and at most 0.7 eV, which passes the limit of 5% that was set beforehand. Their deeper levels aren't checked.", "On 16 measured polarisabilities (of hydrides, halides, three metallocenes and OsO4), ωB97M-V is off by a mean of 0.31 Å³ (3.6%), which passes the limit of 6% that was set beforehand, as do its trends. It had no case like this one, so this counts as unchecked."], "doubts": ["Some of these results are doubtful; see the notes after them."], "vertical_ionisation_energy_eV": {"ωB97M-V": 11.43, "PBE0-D3(BJ)": 11.25, "r²SCAN-D4": 10.76, "B2GP-PLYP-D3(BJ)": 11.55, "CCSD(T)": 11.36}, "Hartree–Fock_orbitals_[binding_eV,kinetic_eV,electrons]": [[13.0, 23.7, 1], [13.2, 31.3, 2, "moved to the ionisation energy"], [13.3, 24.5, 1], [13.4, 36.4, 1], [14.0, 25.2, 1], [14.1, 30.4, 2], [14.3, 24.7, 2], [14.4, 49.4, 1], [15.7, 47.4, 1], [16.1, 89.0, 1], [16.6, 89.1, 1], [17.4, 78.9, 1], [17.9, 82.7, 3], [18.1, 35.8, 1], [18.2, 75.1, 1], [18.9, 83.4, 2], [19.1, 68.9, 1], [19.2, 43.0, 1], [19.8, 57.9, 1], [21.2, 77.2, 1], [21.5, 67.3, 1], [21.7, 75.3, 1], [22.3, 62.3, 1], [30.2, 16.0, 2], [31.0, 16.1, 2], [43.0, 106.2, 3], [43.8, 103.5, 1], [70.1, 61.3, 3], [76.0, 60.7, 3], [118.8, 46.6, 1], [123.1, 45.8, 1], [716.1, 1013.4, 4]], "BEB_cross_section_Å²": {"12 eV": 0.054, "15 eV": 0.687, "20 eV": 2.78, "30 eV": 6.54, "50 eV": 10.1, "70 eV": 11.2, "100 eV": 11.4, "200 eV": 9.64, "500 eV": 5.98, "1000 eV": 3.72}, "its_peak": {"eV": 89, "Å²": 11.4}, "BEB_rate_coefficient_for_Maxwellian_electrons_m³_per_s": {"kT = 2 eV": {"value": 9.9e-17, "with_the_methods'_highest_and_lowest_ionisation_energies": [9.5e-17, 1.2e-16]}, "kT = 3 eV": {"value": 1.1e-15, "with_the_methods'_highest_and_lowest_ionisation_energies": [1.1e-15, 1.3e-15]}, "kT = 5 eV": {"value": 9.8e-15, "with_the_methods'_highest_and_lowest_ionisation_energies": [9.7e-15, 1e-14]}, "kT = 10 eV": {"value": 6.3e-14, "with_the_methods'_highest_and_lowest_ionisation_energies": [6.3e-14, 6.5e-14]}}, "on_G₀W₀'s_levels": {"G₀W₀_levels_[binding_eV,kinetic_eV,electrons,make-up]": [[11.5, 41.7, 2, "74% Cl 3p, 24% Ir 5d"], [11.6, 50.4, 1, "71% Ir 5d"], [12.1, 25.8, 1, "95% Cl 3p"], [12.2, 46.9, 1, "68% Cl 3p, 28% F 2p"], [12.3, 87.4, 1, "52% Ir 5d, 47% F 2p"], [12.4, 25.5, 1, "97% Cl 3p"], [12.6, 51.1, 1, "68% Ir 5d"], [13.0, 25.8, 2, "97% Cl 3p"], [13.1, 37.9, 1, "83% Cl 3p"], [13.3, 78.4, 1, "60% F 2p, 20% Ir 5d"], [13.4, 32.5, 2, "75% Cl 3p"], [14.8, 79.1, 1, "95% F 2p"], [15.2, 73.7, 1, "84% F 2p"], [15.3, 47.4, 1, "75% Ir 5d, 25% Cl 3p"], [15.8, 72.3, 1, "75% F 2p, 25% Ir 5d"], [15.8, 84.5, 4, "94% F 2p"], [16.0, 33.2, 1, "58% Cl 3p, 27% Ir 5d"], [16.5, 60.2, 1, "57% F 2p, 30% Ir 5d"], [16.6, 35.9, 1, "52% Cl 3p, 31% Ir 5d"], [17.3, 68.1, 1, "52% F 2p, 47% Ir 5d"], [17.8, 58.7, 1, "55% Ir 5d, 36% F 2p"], [18.2, 78.2, 1, "69% F 2p, 22% Ir 5d"], [18.7, 77.5, 1, "65% F 2p, 26% Ir 5d"], [25.6, 16.1, 2, "99% Cl 3s"], [26.2, 16.3, 2, "82% Cl 3s"], [36.4, 107.7, 3, "94% F 2s"], [37.2, 104.3, 1, "86% F 2s"], [63.3, 61.2, 3, "99% Ir 5p", "DFT's"], [65.5, 61.0, 3, "99% Ir 5p", "DFT's"], [107.8, 47.0, 2, "99% Ir 5s", "DFT's"], [674.6, 1012.9, 4, "100% F 1s", "DFT's"]], "BEB_cross_section_Å²": {"12 eV": 0.0494, "15 eV": 1.24, "20 eV": 4.21, "30 eV": 8.69, "50 eV": 12.7, "70 eV": 13.8, "100 eV": 13.8, "200 eV": 11.5, "500 eV": 7.06, "1000 eV": 4.36}, "its_peak": {"eV": 84, "Å²": 14.0}, "BEB_rate_coefficient_for_Maxwellian_electrons_m³_per_s": {"kT = 2 eV": 1.6e-16, "kT = 3 eV": 1.8e-15, "kT = 5 eV": 1.4e-14, "kT = 10 eV": 8.5e-14}, "agreement": "Its first level, at 11.52 eV, is within 1% of ωB97M-V's vertical ionisation energy without its spin–orbit shift. Its peak is 22% above that on Hartree–Fock's levels, and its rate at kT = 3 eV is 56% above theirs."}, "in_ωB97M-V": {"dipole_moment_D": 0.0, "mean_polarisability_Å³": 11.8}, "atoms_in_ωB97X-D3(BJ)_Å": "Ir 0.000 0.000 0.000; F 1.698 -0.243 0.674; F -1.698 0.241 -0.674; Cl 0.055 2.112 0.629; Cl -0.051 -2.112 -0.627", "notes_on_the_results": {"doubts": ["In ωB97M-V, IrF2Cl2⁺ at the neutral's structure is a mixture of spins (⟨S²⟩ is 2.58, against 2.00 for a pure triplet), and no energy is corrected for that.", "In r²SCAN-D4, IrF2Cl2⁺ at the neutral's structure slid away from the electronic state that it started in."]}, "run_times": ["ωB97X-D3(BJ) relaxations of a neutral species, with its vibrations, and its single points in four functionals and with spin–orbit coupling, and its ions at that structure, its Hartree–Fock orbitals and its dipole in small fields, in PySCF (5 atoms): 2,097 s on 8 vCPUs (Intel Xeon).", "ωB97X-D3(BJ) single points of a neutral and its cation, with the neutral's Hartree–Fock orbitals and G0W0 levels, in PySCF (5 atoms): 110 s on 4 vCPUs (AMD EPYC)."]}